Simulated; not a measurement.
{"formula": "ZnAs2", "space_group": "P2_1/c", "property": "the gap in a hybrid whose share of exact exchange follows the crystal's screening", "method": {"name": "a dielectric-dependent hybrid, starting from the crystal as relaxed in r²SCAN", "program": "dft", "run_in": "DD-r²SCANH with spin–orbit coupling", "in_general": "DD-r²SCANH is r²SCAN with a share 1/ε∞ of exact exchange at every range. Elements beyond Ni bring spin–orbit coupling, except beside some lanthanides. Zero-point motion, narrowing wide gaps by up to 1 eV, is omitted. Allowing for both, over 39 solids (Riemelmoser et al., 2026, Nat. Commun. 17, 8323) its mean error was 0.1 eV for gaps under 4.5 eV and 0.4 above. HSE06 rivals it only below 2 eV. The DFT code gives the permittivity and the levels, and our own scripts find the band edges among them.", "caveats": ["This hybrid has no fitted number, but its authors chose r²SCAN as its base by agreement with measured band gaps, and this crystal may have been among those compared."]}, "notes": ["The DFT code calculated the crystal as relaxed in r²SCAN, with no atom moved, in the dielectric-dependent hybrid DD-r²SCANH, which here is r²SCAN with 8.7% exact exchange at every range."], "structure": {"cell": {"a": 9.274, "b": 7.69, "c": 8.015, "beta": 102.48}, "sites": [["Zn", "4e", 0.0817, 0.2493, 0.3946], ["Zn", "4e", 0.3888, 0.6002, 0.2232], ["As", "4e", 0.067, 0.7442, 0.8924], ["As", "4e", 0.2377, 0.5127, 0.4329], ["As", "4e", 0.2434, 0.5082, 0.9364], ["As", "4e", 0.3852, 0.5759, 0.7194]], "relaxed_in": "r²SCAN", "starting_structure": "a measured one from the Crystallography Open Database"}, "values": {"band_gap_by_DD-r²SCANH_in_eV": 0.88, "excess_of_the_least_direct_gap_over_the_band_gap_by_DD-r²SCANH_in_eV": 0, "electronic_permittivity_by_r²SCAN": 11.45}, "notes_on_the_results": {"notes": ["That share is the inverse of the electronic permittivity, which by perturbation theory in r²SCAN is 11.5, the mean of the principal values 10.4, 10.9 and 13.1.", "Band gap in DD-r²SCANH, with spin–orbit coupling: 0.88 eV, direct, at Γ. Without the coupling the band gap is 0.90 eV. The change that the coupling makes was found on a coarser k-mesh."]}, "run_times": {"this_calculation": ["r²SCAN DFPT permittivity and Born charges with their ground state (24 atoms, 72 k-points, further k-points of its own for the field's response): 11 min on 16 vCPUs (AMD EPYC).", "r²SCAN-based global hybrid single point (24 atoms, 30 k-points): 3.3 min on 32 vCPUs (AMD EPYC).", "r²SCAN-based global hybrid single point (24 atoms, 8 k-points): 1.9 min on 16 vCPUs (AMD EPYC).", "r²SCAN-based global hybrid single point with band energies (24 atoms, 30 k-points, bands at 3 k-points): 4.5 min on 32 vCPUs (AMD EPYC).", "r²SCAN-based global hybrid single point with band energies (24 atoms, 8 k-points, bands at 3 k-points): 3.1 min on 16 vCPUs (Intel Xeon).", "r²SCAN+SOC single point with band energies (24 atoms, 24 k-points, with a search for the band edges over many further k-points): 29 s on 16 vCPUs (AMD EPYC).", "r²SCAN-based global hybrid+SOC single point (24 atoms, 8 k-points): 7.6 min on 32 vCPUs (AMD EPYC).", "Together these used 13 vCPU-hours."]}}